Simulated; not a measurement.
{"formula": "La4SiPTe2", "space_group": "P2/m", "property": "electric field gradients and quadrupole couplings", "method": {"name": "r²SCAN+rVV10", "program": "dft", "known_error": "In our tests on 74 crystals, 83 quadrupole couplings of various elements lay typically 10% from the measured ones, and within 25% four times in five, though small ones can be far off."}, "notes": ["The gradients are for atoms at rest. Vzz is the tensor's principal value of largest size. A coupling is the size of eQVzz/h, for the isotope's tabulated quadrupole moment Q (Stone, IAEA, INDC(NDS)-0833, 2021). A site's number counts its element's sites in the structure's order.", "Spin–orbit coupling is left out, which can move the gradients at and beside Te. In our tests it moved some heavy elements' by next to nothing, and Bi's in Bi₂Se₃ by over half."], "caution": "Some of these results are doubtful; see the notes after them.", "structure": {"cell": {"a": 7.645, "b": 4.42, "c": 7.864, "beta": 108.89}, "sites": [["La", "2m", 0.2607, 0, 0.7802], ["La", "2n", 0.2414, 0.5, 0.2228], ["Si", "1a", 0, 0, 0], ["P", "1e", 0.5, 0.5, 0], ["Te", "1f", 0, 0.5, 0.5], ["Te", "1g", 0.5, 0, 0.5]], "relaxed_in": "r²SCAN+rVV10", "starting_structure": "a calculated one from the Alexandria database"}, "values": {"sites": {"La1": {"Vzz_1e21_V_per_m2": -2.22, "asymmetry": 0.19, "Vzz_axis": "along its bonds to Si and Te", "isotope": "139La", "quadrupole_coupling_size_MHz": 11.1, "highest_NQR_line_MHz": 2.37}, "La2": {"Vzz_1e21_V_per_m2": 1.96, "asymmetry": 0.32, "Vzz_axis": "along its bonds to P and Te", "isotope": "139La", "quadrupole_coupling_size_MHz": 9.75, "highest_NQR_line_MHz": 2.07}, "Si": {"Vzz_1e21_V_per_m2": 0.42, "asymmetry": 0.05}, "P": {"Vzz_1e21_V_per_m2": 0.49, "asymmetry": 0.8}, "Te1": {"Vzz_1e21_V_per_m2": -1.66, "asymmetry": 0.83}, "Te2": {"Vzz_1e21_V_per_m2": 1.67, "asymmetry": 0.66}}}, "ground_state": {"method": "r²SCAN+rVV10", "program": "dft", "energy_above_hull_meV_per_atom": 1, "magnetic_order": "none"}, "notes_on_the_results": {"notes": ["At Si, P, Te1 and Te2, a coarser mesh of k-points may change the gradient by up to a quarter, or by 0.04 × 10²¹ V/m² where it is small.", "Where the asymmetry is near 1, Vzz's sign and axis say little."]}, "run_times": {"this_property": ["r²SCAN+rVV10 single point with electric field gradients, 2 runs (8 atoms): 19 s (770 k-points) and 40 s (1,620 k-points) on 16 vCPUs (AMD EPYC)."]}}